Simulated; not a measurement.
{"formula": "Cs2PbCuCl5", "space_group": "Cmc2_1", "property": "electric field gradients and quadrupole couplings", "method": {"name": "r²SCAN+rVV10", "program": "dft", "known_error": "In our tests on 74 crystals, 83 quadrupole couplings of various elements lay typically 10% from the measured ones, and within 25% four times in five, though small ones can be far off."}, "notes": ["The gradients are for atoms at rest. Vzz is the tensor's principal value of largest size. A coupling is the size of eQVzz/h, for the isotope's tabulated quadrupole moment Q (Stone, IAEA, INDC(NDS)-0833, 2021). A site's number counts its element's sites in the structure's order.", "Spin–orbit coupling is left out, which can move the gradients at and beside Pb. In our tests it moved some heavy elements' by next to nothing, and Bi's in Bi₂Se₃ by over half.", "We haven't compared a gradient at Pb with measurement, so the known error doesn't cover it.", "The remaining notes are on the crystal's structure and ground state.", "r²SCAN binds monovalent Cu in halides too weakly against divalent Cu and the metal, by 0.3 to 0.5 eV for each Cu atom in our tests against measurement. So it makes the real CuCl, CuBr and CuI unstable, and halides with less Cu too stable.", "r²SCAN+rVV10 puts Cu's and Ag's filled d levels too high, so such a compound's gap is typically 1 to 2 eV too narrow, and can close.", "With spin–orbit coupling a gap in r²SCAN+rVV10 is usually too narrow, so it needn't be nearer the real one than the gap without."], "caution": "Some of these results are doubtful; see the notes after them.", "structure": {"cell": {"a": 4.145, "b": 19.282, "c": 13.767}, "sites": [["Cs", "4a", 0, 0.125, 0], ["Cs", "4a", 0, 0.1111, 0.3826], ["Pb", "4a", 0, 0.1956, 0.6998], ["Cu", "4a", 0, 0.4705, 0.1928], ["Cl", "4a", 0, 0.032, 0.6228], ["Cl", "4a", 0, 0.3028, 0.0541], ["Cl", "4a", 0, 0.2845, 0.3434], ["Cl", "4a", 0, 0.3359, 0.6913], ["Cl", "4a", 0, 0.4737, 0.3546]], "relaxed_in": "r²SCAN+rVV10", "starting_structure": "a calculated one from the Alexandria database"}, "values": {"sites": {"Cs1": {"Vzz_1e21_V_per_m2": 6.34, "asymmetry": 0.83, "isotope": "133Cs", "quadrupole_coupling_size_MHz": 0.526, "highest_NQR_line_MHz": 0.105}, "Cs2": {"Vzz_1e21_V_per_m2": -7.05, "asymmetry": 0.84, "isotope": "133Cs", "quadrupole_coupling_size_MHz": 0.585, "highest_NQR_line_MHz": 0.116}, "Pb": {"Vzz_1e21_V_per_m2": -7.39, "asymmetry": 0.63}, "Cu": {"Vzz_1e21_V_per_m2": 11.6, "asymmetry": 0.16, "Vzz_axis": "along b", "isotope": "63Cu", "quadrupole_coupling_size_MHz": 61.9, "highest_NQR_line_MHz": 31.1}, "Cl1": {"Vzz_1e21_V_per_m2": 11.0, "asymmetry": 0.11, "isotope": "35Cl", "quadrupole_coupling_size_MHz": 21.7, "highest_NQR_line_MHz": 10.9}, "Cl2": {"Vzz_1e21_V_per_m2": -5.41, "asymmetry": 0.07, "isotope": "35Cl", "quadrupole_coupling_size_MHz": 10.7, "highest_NQR_line_MHz": 5.35}, "Cl3": {"Vzz_1e21_V_per_m2": -5.87, "asymmetry": 0.06, "isotope": "35Cl", "quadrupole_coupling_size_MHz": 11.6, "highest_NQR_line_MHz": 5.8}, "Cl4": {"Vzz_1e21_V_per_m2": 9.23, "asymmetry": 0.2, "isotope": "35Cl", "quadrupole_coupling_size_MHz": 18.2, "highest_NQR_line_MHz": 9.18}, "Cl5": {"Vzz_1e21_V_per_m2": 8.85, "asymmetry": 0.21, "isotope": "35Cl", "quadrupole_coupling_size_MHz": 17.5, "highest_NQR_line_MHz": 8.81}}}, "ground_state": {"method": "r²SCAN+rVV10", "program": "dft", "energy_above_hull_meV_per_atom": 39, "magnetic_order": "none"}, "notes_on_the_results": {"notes": ["By Löwdin's projections, Cu's d orbitals hold 9.86 electrons, and dxy + dx²−y² − (dxz + dyz)/2 − dz² is +0.02, with z along the axis of Vzz. These counts move charge from anions to cations, so they compare only between sites with like neighbours, and to about 0.03 electron. A positive imbalance makes Vzz more positive, but uneven p orbitals, which aren't counted, often outweigh it.", "Where the asymmetry is near 1, Vzz's sign and axis say little.", "The remaining notes are on the crystal's structure and ground state.", "The crystal's relaxation moved far from the starting structure."]}, "run_times": {"this_property": ["r²SCAN+rVV10 single point with electric field gradients (18 atoms, 80 k-points): 32 s on 16 vCPUs (Intel Xeon).", "r²SCAN+rVV10 single point (18 atoms, 80 k-points): 15 s on 16 vCPUs (AMD EPYC).", "Together these used 13 vCPU-minutes."]}}